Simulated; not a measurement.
{"formula": "Nb2AlC", "space_group": "P6_3/mmc", "property": "relaxed structure and ground state", "method": {"name": "r²SCAN0", "program": "dft", "in_general": "The crystal is relaxed with density functional theory in a plane-wave PAW code, using r²SCAN0, a hybrid of r²SCAN with a quarter of exact exchange, with spin. DFT starts from a learned potential's guess (PET-MAD or PET-OMat) where that lies near the starting structure, and from the starting structure too where the guess goes far. A few collinear magnetic orders are tried wherever a moment survives, and the relaxation keeps the starting symmetry unless such an order lowers it. All this is at 0 K, for perfectly ordered crystals, without zero-point energy, spin–orbit coupling, a Hubbard U or long-range dispersion forces. Here r²SCAN relaxes each crystal first and searches its magnetic orders. r²SCAN0 then relaxes it again on a coarser k-mesh, and its energy is corrected to the usual mesh by the change that r²SCAN shows between the two. In HSE06, where we tested it, that leaves an error of about 2 meV per atom in an insulator, and up to 20 in a metal. Where both functionals give a crystal no moments and a gap of over 0.15 eV, and r²SCAN shows that the coarser mesh displaces its structure, that is corrected in the same way."}, "notes": ["r²SCAN0 began from r²SCAN's result, and ran on a coarser k-mesh. Its energy is corrected to the usual mesh by the change that r²SCAN shows between the two, which in a metal leaves it uncertain by 5 to 20 meV per atom."], "values": {"volume_Å3_per_atom": 14.32, "density_g_per_cm3": 6.52, "formation_energy_eV_per_atom": -0.701, "band_gap_eV": 0.0, "magnetic_order": "none"}, "structure": {"cell": {"a": 3.089, "c": 13.859}, "sites": [["Nb", "4f", "1/3", "2/3", 0.5893], ["Al", "2c", "1/3", "2/3", 0.25], ["C", "2a", 0, 0, 0]], "relaxed_in": "r²SCAN0", "starting_structure": "a calculated one from the Materials Project", "before_relaxation": {"space_group": "P6_3/mmc", "cell": {"a": 3.123, "c": 13.938}, "sites": [["Nb", "4f", "1/3", "2/3", 0.5897], ["Al", "2c", "1/3", "2/3", 0.25], ["C", "2a", 0, 0, 0]]}}, "notes_on_the_results": {"notes": ["Relaxed Nb₂AlC: space group P6_3/mmc, 8 atoms in the primitive cell, 14.32 Å³ per atom, 6.52 g/cm³", "Neighbours: Nb has 3 C at 2.17 Å, 3 Al at 2.85 Å and 9 Nb (3 at 3.05 and 6 at 3.09 Å). Al has 6 Nb at 2.85 Å and 6 Al at 3.09 Å [anticuboctahedron]. C has 6 Nb at 2.17 Å [CNb₆ octahedron].", "Formation energy: −0.701 eV per atom, from bcc Nb (space group Im-3m), fcc Al (space group Fm-3m) and graphite (space group P6_3/mmc).", "Magnetism: no moments. No lower state with moments came from a search in r²SCAN, or from a start with high spins in r²SCAN0.", "r²SCAN had relaxed the crystal to 14.55 Å³ per atom.", "Band gap (r²SCAN0): none, so it is a metal."]}, "run_times": {"this_calculation": ["r²SCAN single point, 7 runs (8 atoms): from 5 s (363 k-points, light settings) to 11 s (1,024 k-points) on 4 vCPUs, summing to 58 s.", "r²SCAN relaxation (8 atoms, 432 k-points, 4 steps): 6 s on 4 vCPUs (AMD EPYC 9R45).", "r²SCAN0 single point, 3 runs (8 atoms, 128 k-points): from 31 s to 84 s (spin-polarised) on 16 vCPUs, summing to 3.0 min.", "r²SCAN0 relaxation (8 atoms, 128 k-points, 5 steps): 1.9 min on 16 vCPUs (Intel Xeon).", "Together these used 82 vCPU-minutes."]}}